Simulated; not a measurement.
{"formula": "CsVSe3", "space_group": "C222_1", "property": "relaxed structure and formation energy", "method": {"name": "r²SCAN+rVV10", "program": "dft"}, "notes": ["A learned potential took the relaxation's first steps, and DFT finished it. No distortion of lower symmetry was looked for, except any that an order of spins or orbitals brings, so the crystal may be unstable against one.", "The hull is built from a list of measured and predicted phases of these elements, in the same method. Most of those were relaxed by a learned potential and then loosely by DFT, which in a few left the potential's cell as it was.", "In our tests the cohesive energies of 22 transition metals missed by 0.4 eV per atom on average, and a compound carries its elements' errors in proportion.", "The states at the Fermi level are averaged over about 0.1 eV.", "A label such as Se1 counts that element's sites, in the structure's order.", "The formation energy is relative to bcc Cs, bcc V and trigonal Se."], "caution": "Some of these results are doubtful; see the notes after them.", "values": {"formation_energy_eV_per_atom": -1.039, "energy_above_hull_meV_per_atom": 13, "cohesive_energy_eV_per_atom": 3.8, "band_gap_eV": 0.0, "states_at_fermi_level_per_eV_per_atom": 0.24, "unenhanced_sommerfeld_coefficient_mJ_per_K2_per_mol_of_atoms": 0.57, "density_g_per_cm3": 5.01, "volume_Å3_per_atom": 27.89, "magnetic_order": "none", "dimensions_of_bonding": 3, "is_polar": false, "nearest_neighbours_Å": {"V–Se": 2.29, "Cs–Se": 3.62}, "neighbours": {"Cs": "12 Se at 3.62 to 3.82 Å [CsSe₁₂ anticuboctahedron]", "V": "6 Se (2 at 2.29, 2 at 2.46 and 2 at 2.71 Å) and 2 V at 2.98 Å [VSe₆ octahedron, uneven bonds, angles 74 to 107°]", "Se1": "2 V at 2.46 Å (75° apart) and 4 Cs (2 at 3.67 and 2 at 3.74 Å)", "Se2": "2 V at 2.29 and 2.71 Å (73° apart) and 4 Cs at 3.62 to 3.82 Å"}, "lowest_mixture_of_other_formulas": [{"formula": "Cs3VSe4", "space_group": "Pnma", "share_of_atoms": 0.533, "formation_energy_eV_per_atom": -1.328, "structure_is_from": "Alexandria"}, {"formula": "V5Se8", "space_group": "C2/m", "share_of_atoms": 0.239, "formation_energy_eV_per_atom": -0.987, "structure_is_from": "the Materials Project"}, {"formula": "V2Se9", "space_group": "C2/c", "share_of_atoms": 0.228, "formation_energy_eV_per_atom": -0.471, "structure_is_from": "the Materials Project"}], "energy_above_that_mixture_meV_per_atom": 13}, "structure": {"cell": {"a": 7.445, "b": 13.041, "c": 5.745}, "sites": [["Cs", "4b", 0, 0.1755, 0.25], ["V", "4a", 0.5541, 0, 0], ["Se", "4b", 0, 0.6498, 0.25], ["Se", "8c", 0.2371, 0.426, 0.2732]], "relaxed_in": "r²SCAN+rVV10", "before_relaxation": {"source": "a calculated one from the Open Quantum Materials Database", "space_group": "C222_1", "cell": {"a": 7.757, "b": 13.537, "c": 5.738}, "sites": [["Cs", "4b", 0, 0.1761, 0.25], ["V", "4a", 0.5539, 0, 0], ["Se", "4b", 0, 0.645, 0.25], ["Se", "8c", 0.2281, 0.4293, 0.2797]]}}, "notes_on_the_results": {"notes": ["Through its 6 Se, V shares faces with 2 V. That count leaves out Cs.", "Another structure of this formula, one built by analogy with a form of CsVS₃, in space group P-1, lies 4 meV per atom below the crystal, which counts as a tie, and its volume is about 8% larger.", "No lower state came from starting with parallel or opposed spins. The first, coarse run had moments, which died in the relaxation.", "It has no gap, as the valence and conduction bands overlap, by at least 0.30 eV."], "on_the_method": {"known_error": "On compounds with a large volume per atom in our tests, it missed measured formation enthalpies by 0.06 eV per atom and volumes by 1.7% on average. Its competing phases and elements may have used any of our builds. Put on one zero, their energies agreed within 0.13 meV per atom in nine of ten, but about one magnetic run in fifty ended in another state."}}, "run_times": {"relaxation_and_ground_state": ["The learned potential PET-OMat, first guess at the structure, which DFT may not use (10 atoms): 8 s on 4 vCPUs (Intel Xeon).", "r²SCAN+rVV10 single point, 4 runs (10 atoms): from 10 s (120 k-points, light settings) to 23 s (36 k-points, spin-polarised) on 4 vCPUs (Intel Xeon), summing to 61 s.", "r²SCAN+rVV10 single point, 8 runs: from 9 s (10 atoms, 120 k-points, spin-polarised, light settings) to 36 s (20 atoms, 96 k-points, spin-polarised, light settings) on 16 vCPUs, summing to 3.0 min.", "r²SCAN+rVV10 relaxation, 2 runs (10 atoms, 120 k-points, spin-polarised, 8 steps): 37 to 82 s each on 16 vCPUs.", "r²SCAN+rVV10 single point with band energies, 4 runs (10 atoms, 160 k-points): from 9 s (bands at 22 k-points) to 40 s (bands at 459 k-points) on 16 vCPUs (AMD EPYC), summing to 75 s.", "Together these used 1.7 vCPU-hours."]}}